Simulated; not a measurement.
{"film": "Ir", "face": "Ir(111)", "precursor": "IrCp(CO)2", "co_reactants": ["CH3CH2OH"], "abbreviations": {"CpH": "cyclopentadiene, C5H6", "Cp": "cyclopentadienyl, C5H5"}, "about": "A calculated cycle of thermal atomic layer deposition (ALD), in growth on one face of the film itself, so it says nothing of nucleation on another material. Its values are calculated, and use a measurement only where they say so. The precursor and the process may never have been tried, and volatility wasn't calculated. * marks an adsorbed species, (g) a gas and (s) a solid. Formulas show which atoms are joined, and no multiple bonds.", "caveat": "In rev-vdW-DF2's tests of this slab with Cl, CO and an adatom, a finer k-mesh than the energies' moved an energy of adsorption by up to 0.02 eV (1.0%), a wider cell (where the site was the same) by 0.05 eV (2.3%), and more held layers by 0.06 eV (2.9%), where the percentages are of those energies' mean size.", "series": ["Thermal ALD on Ir(111) with CH3CH2OH, in which the metal's precursor changes", "Thermal ALD on Ir(111) from IrCp(CO)2, in which the co-reactant changes", "Thermal ALD from IrCp(CO)2 and CH3CH2OH, in which the film or its face changes"], "conditions": "IrCp(CO)2 at 10 Pa for 2 s, then CH3CH2OH at 100 Pa for 10 s, each followed by 5 s in vacuum.", "method": {"slab": "The slab was cut from the crystal at rev-vdW-DF2's lattice (a = 3.859 Å), and is 11.1 Å thick, with its lowest 67% of atoms held.", "dft": "Plane-wave PAW DFT in our DFT code. Each adsorbed fragment and each step was calculated alone on a slab about 11 to 14 Å wide. Learned potentials proposed poses and paths, and rev-vdW-DF2 gave the structures and the adsorbates' harmonic vibrations. r²SCAN+rVV10, optB88-vdW and RPBE are single points on those. optB88-vdW is close kin to rev-vdW-DF2, so their agreement shows little. RPBE has no dispersion, and can leave a molecule unbound on those structures, which acts as a false barrier to its landing, so its kinetics means little for bulky precursors.", "network": "The steps were listed by rule: the loss of each ligand, the scissions of small fragments, chosen transfers of H and of ligands, and the ways to volatile products. A step outside that list may be faster. A metal complex or silane that any of our cycles doses is taken only in the pose in which it lands, even where a step makes it on the face. Some have a form that is lower by 0.2 to about 2 eV, so such a step can be far too slow. A larger ligand breaks down only by the one or two routes that a rough search with the learned potential PET-MAD found easiest, and takes H in one order. That choice matters: for one Ru precursor, adding other cycles' carbon fragments cut the growth 7 to 600 times, and the precursor's own deposition thousands of times.", "rates": "Harmonic transition-state theory, on the adsorbates' own modes less a saddle's lowest, with those under 50 cm⁻¹ raised to that, and ideal gases with their full entropy. There's no tunnelling, and equivalent paths count once. Diffusion and a molecule's landing in its adsorbed state are assumed to have no barrier. An atom joins or leaves a solid, with no barrier, as a bare adatom. On a flat face a lone one usually lies well above the solid, so the last ligand may leave more easily at a real step or island. A metal atom can also do so with one of the face's O, as at a kink, and in a further run with one halogen. Either can give etching, which may or may not be real. Where DFT's layers of a compound film's own elements, or of Al or Zn, gather into islands, atoms also pass straight between those and the solids, which can speed etching as well as growth, though a step's values are a lone adatom's. Other atoms first have to leave theirs.", "simulation": "Our own mean-field rate equations, with 15 sites a nm² and nothing fitted to measurements, ran from the clean face for up to 100 cycles. Residues can go on building up for thousands, so even a growth that isn't marked as still changing may later fall, or stop. By-products never return, one with a metal, Si or B but no C or H leaves no faster than its vapour pressure in that functional allows (where it isn't also a reactant, and the calculated solids and 100 Pa of O2 can make it up; RPBE's is often many powers of ten above the others', and can give false etching), and the face keeps its structure. In a cycle, residues stay on top and block the face, and a solid that their chemical potentials favour is only noted. The precursor was also run by itself, on the steps that all its cycles on this face share, and once more with its metal's carbides, nitrides, oxides and phosphides free to grow and one atomic layer of the film within reach. Any carbon of its own can also become graphite, with no barrier, in a third such run, and in no other. In those three its own O, and its N except on a nitride, are crowded as its other fragments are. No other solid has a surface of its own, so the model can miss the growth of an oxide that ends a real window. The cycles ended sooner only where they repeated exactly, or were very slow to integrate. Any others are marked as still changing if their deposit varied by over 5% plus 0.005 atoms a nm² in the last 30, unless they swing. A swing's mean can depend on the time steps. Bare foreign adatoms that are under 1e-20 a site name no solid, unless the face also holds islands of them, or bare carbon chains.", "crowding": "A fragment's binding weakens as in DFT's layers of it, or of one with the same two or more atoms other than H, and steeply beyond the densest, which a small cell can make too sharp for a large ligand. Any other, and NH3, is raised by the layer's spreading pressure times its van der Waals footprint, and if it's volatile by at most its binding. Any attraction in DFT's layers is left out, unless single atoms gather into islands. A gas with a calculated vapour pressure counts as volatile above 1e-4 Pa, a sharp switch that can itself start or stop the growth. Only this cycle's own layers lend their curves, so another cycle on this face may crowd the same fragment differently. A molecule that may lie on top of the layer takes almost no room, so one that evaporates slowly can pile up past a layer. A metal complex's saddle is raised as its reactants are, and any other by the mean of its two sides. There are no hydrogen bonds between unlike species, so NH3 and H2O are hindered too much. In 5678 of our rev-vdW-DF2 calculations of a fragment or a saddle in a layer of another, made after this rule was chosen, the mean rise was 0.52 eV, and 0.80 eV by this rule, whose mean error was 0.50 eV (77% of the rises' mean size). 40% of those layers were of O, CO, Cl or F, and 75% on pure metals. A full layer can jam, since a step's products need their whole size in it, which can give a false lack of growth. Growth can be very sensitive to those sizes: making one residue 7% smaller cut one cycle's a hundredfold, and giving fragments that differ only in H their own sizes, in place of one, moved some onsets by over 200 K, in several functionals alike. The model also assumes that H crowds only H, that bare metal atoms crowd only each other, that a co-reactant's own O, N, halogen, Si, B, Al or Zn species crowd only each other (but for O beside a halide or oxide precursor), and that all the rest crowd each other. In DFT's layers those groups do crowd each other. The assumption stands in for a real layer's defects and for reactions on top of it, so the groups' amounts can add up to more than a real face holds. One further run has a single group. Where a layer was calculated in two cells, and its lone fragment binds more strongly in the wider one than in the narrower, that gain is left out, as is any smaller repulsion."}, "checks_against_measurements": ["This model missed our pass mark against published processes (70% of each outcome right, and temperatures within 50 K, better than guessing their median and 75% in order). So did an earlier version, whose cases guided its changes. It ran at its own doses, on flat faces, and is fitted to no case, but wasn't built blind to any. Growth counted, self-limited or not, at any temperature that the paper tried, unless one foreign solid stayed favoured. The figures are rev-vdW-DF2's. Its new cases are too few for a pass. Of 6 processes that grew the metal, it grew it in 3, but all of those are just old cases with one more dose. In 6 that grew an oxide or a nitride, it grew no metal, but nothing else either. For 7 precursors, its temperatures of decomposition were a mean 219 K from the published ones (42% of the absolute temperature; +162 K with its sign), or 120 K (23%; +40 K) if their carbon can become graphite, against 85 K for guessing their median. Many of the published ones are only upper bounds, and one is disputed. On the old cases, which are no test of the changes, it grew the metal in 19 of the 24 that did (RPBE in 4, and rev-vdW-DF2 in 2 if every adsorbate crowds every other), and wrongly in 3 of the 11 that didn't. It was off by 78 K (16%; +58 K) in 18 lowest reported temperatures of growth, against 47 K for guessing, and by 267 K (50%; +255 K) in 8 of decomposition, or 126 K (24%; +37 K) with graphite, against 86 K. Temperatures outside 50 to 650 °C count as those ends, and without graphite 9 of the 15 precursors didn't decompose below 650 °C. Most of the processes that grew the metal burn the ligands of Ru, Rh or Ir, and none confirms the model's growth from a chloride, or of a silicide or an aluminide.", "Against the tabulated enthalpies of 26 whole reactions of 12 precursors (halides, carbonyls and RuO₄), for each molecule of precursor, the mean absolute error was 1.57 eV (47% of the mean size) in rev-vdW-DF2, 1.59 (47%) in r²SCAN+rVV10, 1.94 (57%) in optB88-vdW and 1.76 (52%) in RPBE. Every one was too far uphill in every method, so the methods' spread doesn't show this error. VASP repeated three of them in all but RPBE, and was a further 0.05 to 0.36 eV uphill (2% to 13% of the error). In rev-vdW-DF2, 93 differences between them of over 0.3 eV (5.1 on average) were 15% off, and 95% had the right sign. So rev-vdW-DF2 missed our pass mark (0.5 eV and 15%). For 3 that burn two precursors' ligands, the mean absolute error was 5.53 eV (8.9% of the mean size) in rev-vdW-DF2, 4.46 (7.1%) in r²SCAN+rVV10, 5.67 (9.1%) in optB88-vdW and 4.88 (7.8%) in RPBE. So rev-vdW-DF2 missed our pass mark (the same).", "Against 15 barriers of small molecules on Ru, Rh, Ir and NiAl, derived from measurements (three are those of functionals that match molecular beams, one of them RPBE), the mean absolute error was 0.41 eV (46% of the mean size) in rev-vdW-DF2, 0.50 (55%) in r²SCAN+rVV10, 0.35 (39%) in optB88-vdW and 0.16 (18%) in RPBE. On average rev-vdW-DF2 put the 7 from the gas 0.56 eV (77%) too low, the 5 splittings on the surface 0.29 eV (31%) too low and the 3 recombinations 0.28 eV (22%) too high. In rev-vdW-DF2, 29 differences between them of over 0.2 eV (0.87 on average) were 58% off, and 86% had the right sign. So rev-vdW-DF2 missed our pass mark (0.2 eV and 25%, with differences under 50% off and 85% right in sign). RPBE met it. Trends between faces are barely tested. No measured case had a halogen, a precursor or a large ligand, or was on Mo or a silicide.", "Against 9 binding energies of H, O and small molecules on Ru, Rh and Ir, derived from measurements, the mean absolute error was 0.33 eV (29% of the mean size) in rev-vdW-DF2, 0.49 (43%) in r²SCAN+rVV10, 0.33 (29%) in optB88-vdW and 0.29 (25%) in RPBE. In rev-vdW-DF2, all of them were too strong. RPBE's error is mostly that of NH₃ and two alkanes, which it binds too weakly or not at all. In rev-vdW-DF2, 7 differences between them of over 0.2 eV (0.61 on average) were 25% off, and 100% had the right sign. So rev-vdW-DF2 missed our pass mark (0.2 eV and 25%, with differences under 50% off and 85% right in sign). Trends between faces are barely tested. No measured case had a halogen, a precursor or a large ligand, or was on Mo or a compound."], "this_network": {"fragments": 79, "steps": {"with a saddle": 111, "with an estimated top": 1}, "layers": 12}, "how_steps_are_given": "Each functional's list is the reaction energy and the barrier (electronic, in eV), and log10 of the rate constant per second at 200, 300 and 400 °C. All are for the bare face, and count from reactants that lie apart, so crowding changes them. A rate is the constant times each reactant's coverage, and a landing's is for one site at its dose's pressure. The bonds and the prefactor are rev-vdW-DF2's, and the prefactor goes with the electronic barrier at 300 °C. The lists of fastest steps rank only scissions, chosen transfers and desorption, and not additions or most other reverse steps, which may be faster.", "cycle": {"simulation": "rev-vdW-DF2's at 400 °C", "outcome": "no growth of Ir, with solid C favoured", "route": "A closed route for one unit of film, which doesn't run at any useful rate. It's pieced together from the commonest steps in any of that simulation's cycles, with a preference for taking up a co-reactant and for ordinary by-products.", "net": {"reaction": "IrCp(CO)2(g) + 1/2 CH3CH2OH(g) → Ir(s) + CpH(g) + 1/2 CH3CHO(g) + 2 CO(g)", "electronic energy, and free energy at 200, 300 and 400 °C with each gas at 1 bar, in eV": {"rev-vdW-DF2": [1.61, 0.03, -0.26, -0.55], "r²SCAN+rVV10": [1.8, 0.21, -0.08, -0.36], "optB88-vdW": [1.53, -0.05, -0.34, -0.63], "RPBE": [1.63, 0.04, -0.25, -0.54]}, "agreement": "The functionals agree on the sign at 300 °C, where they differ by up to 0.26 eV, or 112% of its mean size.", "by_other_methods": {"about": "Enthalpy at 298 K, partly from measurement. The gases and the solid's free atoms are in each method, in Gaussians, with rev-vdW-DF2's vibrations. The atoms condense by their elements' measured enthalpies of sublimation (CRC Handbook, 2000), and a compound forms from its elements in rev-vdW-DF2. It has no spin–orbit coupling, whose lowering of a heavy atom would put deposition further downhill. No rate or simulation uses it. Against the tabulated enthalpies of 12 reductions of gaseous halides and oxides by H₂, the mean absolute error was 0.46 eV (20% of the mean size) in ωB97M-V, 0.55 (23%) in ωB97M(2) and 0.35 (15%) in CCSD(T). So ωB97M-V missed our pass mark (0.5 eV and 15%). On the 26 reactions by which the slabs' methods were checked, the mean absolute error was 0.72 eV (21% of the mean size) in ωB97M-V, 0.85 (25%) in ωB97M(2) and 0.32 (9.4%) in CCSD(T). On the 3 that burn ligands, the mean absolute error was 1.68 eV (2.7% of the mean size) in ωB97M-V, 1.68 (2.7%) in ωB97M(2) and 0.32 (2.1%) in CCSD(T) (on the 1 that gave a value). No scored case had Rh or Ir.", "enthalpy_at_25_°C_eV": {"CCSD(T)": 1.33, "ωB97M-V": 1.08, "ωB97M(2)": 1.94}}}, "doses": [{"dose": "IrCp(CO)2", "sum": "IrCp(CO)2(g) + H* → Ir(s) + CpH(g) + 2 CO(g)", "steps": [{"step": "IrCp(CO)2(g) → IrCp(CO)2*", "rev-vdW-DF2": [-3.55, 0.0, 3.7, 3.6, 3.6], "r²SCAN+rVV10": [-4.08, 0.0, 3.7, 3.6, 3.6], "optB88-vdW": [-3.45, 0.0, 3.7, 3.6, 3.6], "RPBE": [-1.36, 0.0, 3.7, 3.6, 3.6]}, {"step": "IrCp(CO)2* → IrCp(CO)* + CO*", "rev-vdW-DF2": [-0.35, 0.32, 9.5, 10.2, 10.7], "r²SCAN+rVV10": [-0.42, 0.3, 9.7, 10.4, 10.9], "optB88-vdW": [-0.41, 0.27, 10.1, 10.7, 11.1], "RPBE": [-0.88, 0.0, 13.0, 13.1, 13.1], "bonds_at_the_saddle": "Ir–C 2.41 Å", "log10_prefactor": 13.0}, {"step": "IrCp(CO)* → Ir(Cp)* + CO*", "rev-vdW-DF2": [-0.37, 0.06, 12.0, 12.1, 12.2], "r²SCAN+rVV10": [-0.42, 0.03, 12.3, 12.3, 12.4], "optB88-vdW": [-0.39, 0.05, 12.1, 12.2, 12.3], "RPBE": [-0.55, 0.04, 12.2, 12.3, 12.3], "bonds_at_the_saddle": "Ir–C 2.47 Å", "log10_prefactor": 12.6}, {"step": "Ir(Cp)* → Ir* + (Cp)*", "note": "Its top is the highest of several saddles.", "rev-vdW-DF2": [0.58, 1.16, -0.8, 1.2, 2.6], "r²SCAN+rVV10": [0.58, 1.19, -1.2, 0.9, 2.3], "optB88-vdW": [0.65, 1.24, -1.7, 0.4, 1.9], "RPBE": [1.27, 1.9, -8.7, -5.4, -3.0], "bonds_at_the_saddle": "Ir–C 2.44 Å", "log10_prefactor": 11.4}, {"step": "(Cp)* + H* → CpH*", "rev-vdW-DF2": [0.36, 0.94, 3.0, 4.7, 5.9], "r²SCAN+rVV10": [0.46, 0.98, 2.5, 4.3, 5.6], "optB88-vdW": [0.29, 0.99, 2.5, 4.3, 5.6], "RPBE": [0.26, 0.93, 3.0, 4.8, 6.0], "bonds_at_the_saddle": "C–H 1.46 Å", "log10_prefactor": 13.0}, {"step": "CpH* → CpH(g)", "rev-vdW-DF2": [2.48, 2.48, -7.1, -2.6, 0.5], "r²SCAN+rVV10": [2.87, 2.87, -11.3, -6.1, -2.5], "optB88-vdW": [2.35, 2.35, -5.7, -1.5, 1.4], "RPBE": [0.99, 0.99, 8.7, 10.4, 11.6], "log10_prefactor": 19.2}, {"step": "CO* → CO(g)", "times": "2", "rev-vdW-DF2": [2.18, 2.18, -6.5, -2.7, 0.0], "r²SCAN+rVV10": [2.43, 2.43, -9.2, -4.8, -1.8], "optB88-vdW": [2.13, 2.13, -6.0, -2.3, 0.4], "RPBE": [1.8, 1.8, -2.5, 0.7, 2.9], "log10_prefactor": 16.5}, {"step": "Ir* → Ir(s)", "reaction_energy_eV": {"rev-vdW-DF2": -1.83, "r²SCAN+rVV10": -1.93, "optB88-vdW": -1.73, "RPBE": -1.72}}]}, {"dose": "CH3CH2OH", "sum": "1/2 CH3CH2OH(g) → 1/2 CH3CHO(g) + H*", "steps": [{"step": "CH3CH2OH(g) → CH3CH2OH*", "times": "1/2", "rev-vdW-DF2": [-0.79, 0.0, 5.1, 5.0, 5.0], "r²SCAN+rVV10": [-1.0, 0.0, 5.1, 5.0, 5.0], "optB88-vdW": [-0.83, 0.0, 5.1, 5.0, 5.0], "RPBE": [0.04, 0.04, 0.5, 0.8, 1.0]}, {"step": "CH3CH2OH* → CH3CH2O* + H*", "times": "1/2", "rev-vdW-DF2": [0.1, 0.71, 7.0, 7.9, 8.6], "r²SCAN+rVV10": [0.02, 0.77, 6.2, 7.3, 8.1], "optB88-vdW": [0.11, 0.75, 6.5, 7.6, 8.3], "RPBE": [0.3, 0.74, 6.6, 7.6, 8.4], "bonds_at_the_saddle": "O–H 1.45 Å", "log10_prefactor": 14.1}, {"step": "CH3CH2O* → CH3CHO* + H*", "times": "1/2", "rev-vdW-DF2": [-0.36, 0.19, 12.5, 12.6, 12.6], "r²SCAN+rVV10": [-0.42, 0.19, 12.4, 12.5, 12.6], "optB88-vdW": [-0.29, 0.23, 12.0, 12.2, 12.3], "RPBE": [-0.2, 0.09, 13.0, 13.1, 13.1], "bonds_at_the_saddle": "C–H 1.52 Å", "log10_prefactor": 14.2}, {"step": "CH3CHO* → CH3CHO(g)", "times": "1/2", "rev-vdW-DF2": [0.92, 0.92, 9.1, 10.7, 11.7], "r²SCAN+rVV10": [1.19, 1.19, 6.3, 8.3, 9.7], "optB88-vdW": [0.9, 0.9, 9.3, 10.8, 11.9], "RPBE": [-0.11, 0.0, 13.0, 13.1, 13.1], "log10_prefactor": 18.8}]}]}, "competing_reactions": {"fastest_steps_of_each_reactant_and_ligand": {"IrCp(CO)2*": [{"step": "IrCp(CO)2* → IrCp(CO)* + CO*", "values": "as above"}, {"step": "IrCp(CO)2* → Ir(CO)2* + (Cp)*", "rev-vdW-DF2": [-0.21, 0.41, 9.0, 9.7, 10.2], "r²SCAN+rVV10": [-0.23, 0.41, 9.0, 9.7, 10.2], "optB88-vdW": [-0.23, 0.43, 8.7, 9.5, 10.0], "RPBE": [-0.46, 0.43, 8.7, 9.5, 10.0], "bonds_at_the_saddle": "Ir–C 2.40 Å", "log10_prefactor": 13.3}, {"step": "IrCp(CO)2* → Ir(cyclo[CCHCHCHCH])(CO)2* + H*", "rev-vdW-DF2": [-0.34, 0.69, 7.1, 8.2, 9.0], "r²SCAN+rVV10": [-0.44, 0.62, 7.9, 8.9, 9.5], "optB88-vdW": [-0.29, 0.8, 5.9, 7.3, 8.2], "RPBE": [-0.31, 0.69, 7.2, 8.3, 9.0], "bonds_at_the_saddle": "C–H 1.44 Å", "log10_prefactor": 14.3}, {"step": "IrCp(CO)2* → IrCp(CO)2(g)", "rev-vdW-DF2": [3.55, 3.55, -18.5, -11.9, -7.3], "r²SCAN+rVV10": [4.08, 4.08, -24.1, -16.6, -11.3], "optB88-vdW": [3.45, 3.45, -17.4, -11.0, -6.6], "RPBE": [1.36, 1.36, 4.8, 7.3, 9.1], "log10_prefactor": 19.3}], "CH3CH2OH*": [{"step": "CH3CH2OH* → CH3CH2OH(g)", "rev-vdW-DF2": [0.79, 0.79, 8.8, 10.1, 11.0], "r²SCAN+rVV10": [1.0, 1.0, 6.5, 8.3, 9.4], "optB88-vdW": [0.83, 0.83, 8.4, 9.8, 10.7], "RPBE": [-0.04, 0.0, 13.0, 13.1, 13.1], "log10_prefactor": 17.0}, {"step": "CH3CH2OH* → CH3CHOH* + H*", "rev-vdW-DF2": [-0.24, 0.66, 7.6, 8.6, 9.4], "r²SCAN+rVV10": [-0.35, 0.7, 7.2, 8.3, 9.1], "optB88-vdW": [-0.18, 0.75, 6.7, 7.9, 8.7], "RPBE": [0.0, 0.69, 7.4, 8.5, 9.2], "bonds_at_the_saddle": "C–H 1.60 Å", "log10_prefactor": 14.5}, {"step": "CH3CH2OH* → CH3CH2O* + H*", "values": "as above"}], "(Cp)*": [{"step": "(Cp)* → cyclo[CCHCHCHCH]* + H*", "rev-vdW-DF2": [0.6, 1.15, 2.8, 4.7, 6.0], "r²SCAN+rVV10": [0.56, 1.15, 2.8, 4.7, 6.0], "optB88-vdW": [0.66, 1.21, 2.1, 4.1, 5.6], "RPBE": [0.68, 1.21, 2.2, 4.2, 5.6], "bonds_at_the_saddle": "C–H 1.57 Å", "log10_prefactor": 14.8}, {"step": "(Cp)* → CHCHCHCHCH*", "rev-vdW-DF2": [0.11, 1.13, 1.6, 3.7, 5.1], "r²SCAN+rVV10": [0.09, 1.17, 1.3, 3.4, 4.8], "optB88-vdW": [0.15, 1.19, 1.0, 3.2, 4.7], "RPBE": [0.19, 1.21, 0.9, 3.0, 4.5], "bonds_at_the_saddle": "C–C 2.02 Å", "log10_prefactor": 13.6}], "CO*": [{"step": "CO* → CO(g)", "values": "as above"}, {"step": "CO* → C* + O*", "rev-vdW-DF2": [1.25, 3.12, -20.5, -14.8, -10.8], "r²SCAN+rVV10": [1.18, 3.24, -21.8, -15.9, -11.8], "optB88-vdW": [1.36, 3.23, -21.7, -15.8, -11.7], "RPBE": [1.66, 3.49, -24.5, -18.1, -13.6], "bonds_at_the_saddle": "C–O 1.82 Å", "log10_prefactor": 12.6}]}, "the_precursor_alone": {"about": "One dose and purge of the precursor on the clean face at 400 °C, in rev-vdW-DF2's simulation.", "gases_given_off_less_taken_up_per_nm2": {"CO(g)": 8.4, "IrCp(CO)2(g)": -4.2, "H2(g)": 3.7, "CpH(g)": 0.31}, "left_on_each_nm2": {"CCHCHCHC*": 3.9}, "one_of_its_routes": "IrCp(CO)2(g) → Ir(s) + CCHCHCHC* + 2 CO(g) + H2(g)", "steps": [{"step": "IrCp(CO)2(g) → IrCp(CO)2*", "values": "as above"}, {"step": "IrCp(CO)2* → IrCp(CO)* + CO*", "values": "as above"}, {"step": "IrCp(CO)* → Ir(Cp)* + CO*", "values": "as above"}, {"step": "Ir(Cp)* → Ir* + (Cp)*", "values": "as above"}, {"step": "(Cp)* → cyclo[CCHCHCHCH]* + H*", "values": "as above"}, {"step": "cyclo[CCHCHCHCH]* → CHCHCHCHC*", "rev-vdW-DF2": [-0.77, 0.88, 4.1, 5.6, 6.8], "r²SCAN+rVV10": [-0.87, 0.86, 4.3, 5.9, 7.0], "optB88-vdW": [-0.73, 0.92, 3.6, 5.3, 6.5], "RPBE": [-0.75, 0.9, 3.9, 5.5, 6.7], "bonds_at_the_saddle": "C–C 2.00 Å", "log10_prefactor": 13.4}, {"step": "CHCHCHCHC* → CCHCHCHC* + H*", "rev-vdW-DF2": [-0.17, 0.52, 9.1, 9.9, 10.5], "r²SCAN+rVV10": [-0.21, 0.49, 9.4, 10.2, 10.7], "optB88-vdW": [-0.2, 0.55, 8.8, 9.7, 10.3], "RPBE": [-0.25, 0.49, 9.4, 10.1, 10.7], "bonds_at_the_saddle": "C–H 1.32 Å", "log10_prefactor": 14.4}, {"step": "CO* → CO(g)", "times": "2", "values": "as above"}, {"step": "2 H* → H2*", "rev-vdW-DF2": [0.96, 1.01, 4.0, 6.0, 7.3], "r²SCAN+rVV10": [1.18, 1.19, 2.2, 4.4, 6.0], "optB88-vdW": [0.88, 0.95, 4.7, 6.5, 7.8], "RPBE": [0.77, 0.93, 4.9, 6.7, 7.9], "bonds_at_the_saddle": "H–H 0.76 Å", "log10_prefactor": 14.9}, {"step": "H2* → H2(g)", "rev-vdW-DF2": [0.05, 0.05, 11.1, 11.0, 11.0], "r²SCAN+rVV10": [0.06, 0.06, 11.0, 10.9, 10.9], "optB88-vdW": [0.06, 0.06, 11.0, 10.9, 10.9], "RPBE": [-0.02, 0.0, 11.8, 11.6, 11.5], "log10_prefactor": 11.4}, {"step": "Ir* → Ir(s)", "values": "as above"}]}, "by_thermodynamics": {"about": "Each reactant's most favourable overall reaction by itself or with the film, whatever its rate, among the calculated solids and this network's gases, by rev-vdW-DF2's free energy at 300 °C.", "IrCp(CO)2": {"reaction": "IrCp(CO)2(g) → Ir(s) + 19/4 C(s) + CO2(g) + 5/4 CH4(g)", "electronic energy, and free energy at 200, 300 and 400 °C with each gas at 1 bar, in eV": {"rev-vdW-DF2": [-3.67, -4.13, -4.22, -4.3], "r²SCAN+rVV10": [-3.79, -4.25, -4.34, -4.42], "optB88-vdW": [-3.68, -4.13, -4.22, -4.31], "RPBE": [-2.6, -3.05, -3.14, -3.23]}, "agreement": "The functionals agree on the sign at 300 °C, where they differ by up to 1.20 eV, or 30% of its mean size."}, "CH3CH2OH": {"reaction": "CH3CH2OH(g) → 1/2 CO2(g) + 3/2 CH4(g)", "electronic energy, and free energy at 200, 300 and 400 °C with each gas at 1 bar, in eV": {"rev-vdW-DF2": [-0.68, -1.36, -1.48, -1.6], "r²SCAN+rVV10": [-0.68, -1.36, -1.48, -1.6], "optB88-vdW": [-0.71, -1.4, -1.52, -1.63], "RPBE": [-0.92, -1.61, -1.72, -1.84]}, "agreement": "The functionals agree on the sign at 300 °C, where they differ by up to 0.24 eV, or 15% of its mean size."}}, "decomposition_in_the_gas": {"method": "Single points in Gaussian bases in our DFT code, on PBE0-D3(BJ) structures, for the single steps that a search with the learned potential OrbMol-v2 found likeliest. Saddles have transition-state theory's rates, and bonds that break without one a ceiling, from rejoining at every collision. The rates are for 10 Pa of the vapour in 100 Pa of N2, and are forward ones alone, so less is lost where the products rejoin. Surfaces, chains and routes of several steps aren't counted, and can be far faster. Against 5 measured rates of silanes' and aluminium alkyls' eliminations at high pressure, the rates were off by a mean factor of 18.1 in ωB97M-V, 19.8 in PBE0-D3(BJ) and 86.0 in r²SCAN-D4. As free-energy barriers, in ωB97M-V, 8 differences between them of over 0.2 eV (0.68 on average) were 29% off, and 100% had the right sign. So ωB97M-V missed our pass mark (tenfold, with differences under 50% off and 85% right in sign). No transition metal's rate was checked, nor the slowing at low pressure. These rates aren't in the simulation.", "IrCp(CO)2": {"fastest_at_400_°C": "IrCp(CO)2 → IrCp(CO) + CO", "doubts": ["Some of these results are doubtful; see the notes after them."], "log10 of a ceiling on the calculated channels' forward rate per second at 200, 300 and 400 °C": {"ωB97M-V": [-11.3, -6.1, -2.4], "PBE0-D3(BJ)": [-14.3, -8.5, -4.5], "r²SCAN-D4": [-14.4, -8.6, -4.6], "ωB97M(2)": [-14.0, -8.3, -4.4], "CCSD(T)": [-12.7, -7.2, -3.4]}, "notes_on_the_results": {"doubts": ["The fastest channel, IrCp(CO)2 → IrCp(CO) + CO, needs a change of spin, so its real rate may be lower by many powers of ten."]}}, "CH3CH2OH": {"fastest_at_400_°C": "CH3CH2OH → C2H4 + H2O", "log10 of the calculated channels' forward rate per second at 200, 300 and 400 °C": {"ωB97M-V": [-16.4, -11.2, -7.5], "PBE0-D3(BJ)": [-16.1, -10.9, -7.2], "r²SCAN-D4": [-14.7, -9.7, -6.2], "ωB97M(2)": [-16.9, -11.6, -7.8], "CCSD(T)": [-17.1, -11.8, -7.9]}}}}, "simulated_growth": {"about": "Simulated every 25 °C. Growth is the metal's atoms a nm² in the last cycle, and counts from 0.15. It's unlimited, as in chemical vapour deposition, if it's over 30 or if a dose of the precursor by itself still deposits over a quarter as much after 200 to 1,900 s of it, on the shared steps, which lack any traps or routes that this cycle's add. That deposit may then still be changing, by tenfold or more. What one reactant deposits otherwise is named at about that share, and etching is a net loss of the metal. Such rates assume an endless supply of gas. Self-limited growth needn't be saturated, since the cycle may clear the residues that stop a reactant by itself. A window is where growth is self-limited, the metal's share of the deposit is within 9 at.% of the film's, the precursor doesn't go on depositing with its residues, and no foreign solid is named. One is named only if it's favoured at the end of every dose (in unlimited growth, of the precursor's), among the elements and the incomplete set of compounds, nearly all binary, that were calculated. The face also has to hold over one atom a nm² of each of its foreign elements, even if only in whole ligands, so a solid may be favoured within a window too. Of several, the one that gains most for each of its atoms is named, though another may be more stable. Where the cycles swing, and no solid passes that test in all of them, one that passes it in over half of them is named. All four functionals put every checked deposition from a halide, a carbonyl or RuO4 too far uphill, by about half of its enthalpy's mean size, so a lack of growth, or etching, may be false even where they agree.", "doubt": "As the precursor lands, a ligand already lets go of much of its hold on the metal, so its binding includes that, and its first barriers aren't those of the whole molecule. Whether a search finds such a form is partly chance, and can make similar precursors' binding differ by over 2 eV. The precursor's carbon has no sink in the model's main runs, so any that stays shuts the face, and limits the growth by assumption. A lack of deposition by the precursor alone, or a window's upper end, is therefore no sign that it's stable. In the other limit, if its carbon can also become graphite with no barrier, which may be too easy, the precursor alone first goes on depositing at 450 °C in rev-vdW-DF2. Only bare C atoms and chains become graphite, so any other fragments can jam the face, and delay that by over 100 K.", "rev-vdW-DF2": {"outcomes": {"50 to 650 °C": "no growth of Ir, with solid C favoured"}, "°C": [100, 150, 200, 250, 300, 350, 400], "Ir in a cycle": [0, 0, 0, 0, 0, 0, 0], "Ir from the precursor alone, with no sink for its carbon": [0, 0.024, 0, 0, 0, 0, 0], "Ir from the precursor alone, if its residues can form solids, and its carbon graphite, with no barrier": [0, 0.024, 0, 0, 0, 0, 0], "still_changing_in_the_last_cycle": "125 °C", "earlier_cycles_that_did_grow_where_the_last_doesn't,_if_ten_or_more": {"150 °C": 12}, "C left in broken ligands by its first dose": [8.5, 6.3, 13, 19, 19, 19, 19], "at_400_°C_where_the_cycles_give_no_growth": {"left_on_each_nm2": {"CCHCHCHC*": 3.2, "CCHCHC*": 0.82}, "most_limiting_step": "None was confirmed. Making CCHCHCHC* → CHCHCHC* + C* ten times faster both ways raises the growth a few cycles later from 8.2e-08 to 0.0026, the most of 32 tried that pile up no residue, but that gain fades. Over the last 20 of 200 more cycles the mean growth is 3.2e-07 with that haste, and 2.3e-10 without. No other step was followed so long."}}, "r²SCAN+rVV10": {"outcomes": {"50 °C": "no growth of Ir", "75 to 650 °C": "no growth of Ir, with solid C favoured"}, "°C": [100, 150, 200, 250, 300, 350, 400], "Ir in a cycle": [0, 0.0065, 0, 0, 0, 0, 0], "Ir from the precursor alone, with no sink for its carbon": [0, 0.024, 0, 0, 0, 0, 0], "Ir from the precursor alone, if its residues can form solids, and its carbon graphite, with no barrier": [0, 0.024, 0, 0, 0, 0, 0], "still_changing_in_the_last_cycle": "150 °C", "C left in broken ligands by its first dose": [5.2, 5.3, 6.8, 19, 19, 19, 19], "at_400_°C_where_the_cycles_give_no_growth": {"left_on_each_nm2": {"CCHCHCHC*": 3.6, "CCHCHC*": 0.35}, "most_limiting_step": "None was confirmed. Making CCHCHCHC* → CHCHCHC* + C* ten times faster both ways raises the growth a few cycles later from 0.00012 to 0.0027, the most of 21 tried that pile up no residue, but that gain fades. Over the last 20 of 200 more cycles the mean growth is 0.00018 with that haste, and 9.7e-05 without. No other step was followed so long."}}, "optB88-vdW": {"outcomes": {"50 to 625 °C": "no growth of Ir, with solid C favoured", "650 °C": "self-limited growth, with solid C favoured"}, "°C": [100, 150, 200, 250, 300, 350, 400], "Ir in a cycle": [0, 0.022, 0, 0, 0, 0, 0], "Ir from the precursor alone, with no sink for its carbon": [0, 0.019, 0, 0, 0, 0, 0], "Ir from the precursor alone, if its residues can form solids, and its carbon graphite, with no barrier": [0, 0.019, 0, 0, 0, 0, 0], "still_changing_in_the_last_cycle": "150 °C", "earlier_cycles_that_did_grow_where_the_last_doesn't,_if_ten_or_more": {"175 °C": 11}, "where_the_layer_swings_from_cycle_to_cycle_so_that_the_last_ones'_mean_is_given": "625 to 650 °C", "C left in broken ligands by its first dose": [2.9, 2.2, 2.5, 17, 19, 19, 19], "at_400_°C_where_the_cycles_give_no_growth": {"left_on_each_nm2": {"CCHCHCHC*": 3.6, "CCHCHC*": 0.35}}}, "RPBE": {"outcomes": {"50 to 75 °C": "no growth of Ir", "100 to 575 °C": "no growth of Ir, with solid C favoured", "600 to 650 °C": "self-limited growth, with solid C favoured"}, "°C": [100, 150, 200, 250, 300, 350, 400], "Ir in a cycle": [0, 0, 0, 0.0097, 0, 0, 0], "Ir from the precursor alone, with no sink for its carbon": [0, 0, 0, 0, 0.0099, 0.014, 0], "Ir from the precursor alone, if its residues can form solids, and its carbon graphite, with no barrier": [0, 0, 0, 0, 0.01, 0.017, 2.1], "still_changing_in_the_last_cycle": "275 °C", "C left in broken ligands by its first dose": [0, 0, 0, 0.023, 0.49, 5.5, 13], "at_400_°C_where_the_cycles_give_no_growth": {"left_on_each_nm2": {"CCHCHC*": 4.4}, "most_limiting_step": "None was found within a few cycles, but making CH3CH2OH* → CH3CHOH* + H* ten times faster both ways helps later. Over the last 20 of 200 more cycles the mean growth is 1.2e-05 with that haste, and 6.2e-06 without. No other step was followed so long."}}, "rev-vdW-DF2, if every adsorbate crowds every other": {"50 to 75 °C": "no growth of Ir", "100 to 625 °C": "no growth of Ir, with solid C favoured", "650 °C": "self-limited growth, with solid C favoured"}}, "one_simulated_cycle": {"about": "Cycle 100 of rev-vdW-DF2's simulation at 400 °C, on each nm². Only the largest amounts are given.", "doses": [{"dose": "IrCp(CO)2", "gases_given_off_less_taken_up": {}, "left_after_its_purge": {"CCHCHCHC*": 3.2, "CCHCHC*": 0.82}}, {"dose": "CH3CH2OH", "gases_given_off_less_taken_up": {}, "left_after_its_purge": {"CCHCHCHC*": 3.2, "CCHCHC*": 0.82}}]}, "simulated_window_up_to_400_°C": {"rev-vdW-DF2": "none", "r²SCAN+rVV10": "none", "optB88-vdW": "none", "RPBE": "none", "agreement": "No functional has one.", "rev-vdW-DF2, if every adsorbate crowds every other": "none"}}